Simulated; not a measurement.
{"formula": "MgRuZn6", "space_group": "C2/m", "property": "optical response and colour of a metal", "method": {"name": "r²SCAN", "program": "dft", "known_error": "In our tests on 21 metals, its reflectance near 633 nm missed the measured one by 4 percentage points in the median, but by 19 to 28 in copper, TiN and AuAl₂, and in an earlier test by 38 in VN."}, "notes": ["The spectrum is that of independent particles, without local fields or spin–orbit coupling. The free electrons' damping isn't calculated, but taken as 0.1 eV. The transitions between bands are smeared by 0.1 eV, and their lifetimes, which would smooth peaks and dips, are left out.", "A reflectance is a flat surface's at normal incidence, and the colour is that of its mirror reflection in daylight. They and ε are means over polarisations. The film is free-standing and has that mean ε, and the sunlight is AM1.5G. The sphere is far smaller than the wavelength, and a value for a range is a mean over photon energy.", "The lowest plasmon is taken as the first energy at which ε₁ rises through zero with an ε₂ under 2, or under 5 if that zero is sharp. The strongest peak of energy loss can lie far higher. Over 8 eV ε₁ often grazes zero, so the plasmon can be many eV wide, and another zero could have counted. Its energy hasn't been tested against measurement."], "structure": {"cell": {"a": 5.324, "b": 8.552, "c": 5.062, "beta": 97.49}, "sites": [["Mg", "2a", 0, 0, 0], ["Ru", "2b", 0, 0.5, 0], ["Zn", "4i", 0.2607, 0, 0.5154], ["Zn", "8j", 0.1765, 0.2548, 0.7507]], "relaxed_in": "r²SCAN", "starting_structure": "a calculated one from the Alexandria database"}, "values": {"unscreened_plasma_energy_of_free_electrons_eV": 4.0, "least_unscreened_plasma_energy_over_polarisations_eV": 3.32, "polarisation_of_plasmon_and_onset": "in the direction in which the crystal conducts best", "lowest_plasmon_eV": 13.65, "interband_onset_eV": null, "reflectance_percent": {"450 nm": 62, "550 nm": 56, "633 nm": 55, "650 nm": 55}, "permittivity_at_633_nm": {"ε1": 10, "ε2": 29}, "interband_ε2": {"0.5 eV": 25, "0.75 eV": 22, "1 eV": 27, "1.25 eV": 34, "1.5 eV": 30, "2 eV": 29, "3 eV": 24, "5 eV": 7.0}, "colour_CIELAB": {"L*": 80, "a*": 1, "b*": -4, "C*": 4}, "sunlight_absorbed_by_an_opaque_piece_percent": 42, "daylight_through_a_10_nm_film_percent": 15, "width_of_hyperbolic_range_eV": 0.0, "absorption_of_a_small_sphere_in_water_um2_per_um3": {"400 to 700 nm": 8.7, "700 to 1350 nm": 3.7}, "mean_interband_ε2_from_800_to_2500_nm": 28}, "ground_state": {"method": "r²SCAN", "program": "dft", "energy_above_hull_meV_per_atom": 79, "magnetic_order": "none"}, "notes_on_the_results": {"notes": ["The free electrons' plasma energy is 4.00 eV (4.8 perpendicular to the bc plane, 3.8 along c and 3.3 along b). The plasmon is given for light polarised in the direction in which the crystal conducts best. That polarisation's ε₁ first rises through zero at 0.85 eV, but with an ε₂ of 31 that is too damped to count as a plasmon. The lowest zero that is sharp, or has little loss, is the plasmon at 13.65 eV.", "Up to 8 eV, the mean ε₂ of the transitions between bands has local peaks of 34 at 1.2 eV and 32 at 2.7 eV. For light polarised in the direction in which the crystal conducts best, the ε₂ of the transitions between bands is already over 1 at 0.3 eV, the lowest energy that is looked at, so no onset is given. A clear window, in which it stays under 1 just above the plasmon, is looked for only where the plasmon lies under 5 eV.", "At 633 nm, depending on the polarisation, the reflectance runs from 52 to 59%, a contrast of 7 points.", "The absorption of a small sphere of it in water has no strong, clear peak between 0.5 and 5 eV, but rises to 56 μm² per μm³ by 5 eV. The sphere's plasmon needs ε₁ near −3.5 and a small ε₂.", "From 2.12 eV to 2.79 eV, ε₁ is negative for one polarisation and positive for another, and that is the widest of several such stretches. But to count as hyperbolic it has to be larger in size than ε₂ in both, and no such range is 0.05 eV wide. Within that stretch it comes nearest at 2.69 eV, where ε is −3.4 + 26i nearly perpendicular to the bc plane and 3.9 + 31i at 6° from c."]}, "run_times": {"this_property": ["r²SCAN single point with independent-particle optics (8 atoms, 540 k-points, 270-point k-mesh for the optics, 91 bands, k·p interpolation between the k-points): 1.7 min on 4 vCPUs (AMD EPYC)."]}}